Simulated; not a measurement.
{"formula": "Ba8Rh3Au2", "space_group": "C2/m", "property": "Bader charges", "method": {"name": "r²SCAN, with Bader's analysis of the density", "program": "our DFT code", "known_error": "In our tests on over 100 crystals, our DFT code's and VASP's mean charges of an element differed by 0.01 e in the median, and by about 0.3 e at most, in perchlorates, where our DFT code's match a calculation with all the electrons."}, "notes": ["Sites are numbered by element in the order of the structure's list, and are given only where an element's atoms differ by 0.05 e or more.", "A Bader charge is not an oxidation state: in a salt it's usually smaller, and in an alloy it also counts how the atoms share the space.", "Our own script averages the atoms' charges, and gives any maximum of the density on a bond between two like atoms of a non-metal or metalloid to those atoms.", "Electrons between the atoms, as in an electride, count as an atom's unless the density has a maximum there.", "The values leave out spin–orbit coupling.", "The remaining notes are on the crystal's structure and ground state.", "r²SCAN can give a metal moments that are too large, or that the real one lacks, and can choose the wrong order."], "caution": "The crystal's structure or ground state is in some doubt; see the notes after the results.", "structure": {"cell": {"a": 15.029, "b": 9.117, "c": 7.709, "beta": 90.58}, "sites": [["Ba", "4i", 0.1091, 0, 0.3287], ["Ba", "4i", 0.3886, 0, 0.6474], ["Ba", "8j", 0.1157, 0.2394, 0.8308], ["Rh", "2a", 0, 0, 0], ["Rh", "4h", 0, 0.2613, 0.5], ["Au", "4i", 0.2565, 0, 0.999]], "relaxed_in": "r²SCAN", "starting_structure": "a calculated one from the Alexandria database"}, "values": {"mean_charges_e": {"Ba": 0.98, "Rh": -1.71, "Au": -1.32}, "charges_of_unlike_sites_e": {"Ba1": 0.97, "Ba2": 0.91, "Ba3": 1.02, "Rh1": -1.56, "Rh2": -1.78}, "mean_basin_volumes_Å3": {"Ba": 38.2, "Rh": 41.4, "Au": 47.6}, "electrons_outside_the_atoms_per_formula_unit": 0.08}, "ground_state": {"method": "r²SCAN", "program": "our DFT code", "energy_above_hull_meV_per_atom": 33, "magnetic_order": "ferromagnetic", "kind_of_order_is_decided_in_this_method": false}, "notes_on_the_results": {"notes": ["The density has maxima away from the nuclei, whose 0.08 electrons per formula unit belong to no atom.", "The remaining notes are on the crystal's structure and ground state.", "The magnetic order is undecided, since no order with opposed spins was tried."]}, "run_times": {"this_property": ["Our DFT code, r²SCAN single point with Bader charges (13 atoms, 192 k-points, spin-polarised): 3.2 min on 16 vCPUs (Intel Xeon)."]}}